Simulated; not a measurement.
{"formula": "C4H4O4", "space_group": "Pc", "property": "lattice thermal conductivity", "of": {"temperature_K": 600}, "method": {"name": "the phonons' Boltzmann equation with three-phonon, four-phonon and isotope scattering, and wave-like tunnelling between branches, on forces from r²SCAN+rVV10", "program": "The DFT code, phono3py 4.13 and FourPhonon 1.3, with our own scripts for the force constants", "known_error": "In our tests near 300 K, some in PBEsol, crystals that were too anharmonic for this method or had imaginary modes came out at 0.3 to 4 times the measured value."}, "notes": ["An element's sites are numbered in the order in which the structure lists them.", "Wavevectors q are in the reciprocal axes of the conventional cell.", "The remaining notes are on the crystal's structure and ground state.", "In a crystal of molecules, the gap in r²SCAN+rVV10 was typically 35 to 45% narrower than by G₀W₀ in our tests."], "caution": "Some of these results are doubtful; see the notes after them.", "values": {"conductivity_W_per_m_K": null}, "structure": {"cell": {"a": 3.523, "b": 7.389, "c": 8.367, "beta": 99.68}, "sites": [["C", "2a", 0, 0.0276, 0], ["C", "2a", 0.0904, 0.3648, 0.0477], ["C", "2a", 0.1579, 0.1909, 0.0888], ["C", "2a", 0.8434, 0.4484, 0.906], ["H", "2a", 0.0116, 0.231, 0.5074], ["H", "2a", 0.2376, 0.4655, 0.1301], ["H", "2a", 0.3534, 0.1634, 0.201], ["H", "2a", 0.6974, 0.2139, 0.8119], ["O", "2a", 0.1319, 0.1222, 0.5711], ["O", "2a", 0.6625, 0.35, 0.7875], ["O", "2a", 0.7658, 0.0291, 0.8719], ["O", "2a", 0.8057, 0.3857, 0.3991]], "relaxed_in": "r²SCAN+rVV10", "starting_structure": "a measured one from the Crystallography Open Database"}, "ground_state": {"method": "r²SCAN+rVV10", "program": "dft", "energy_above_hull_meV_per_atom": 174, "magnetic_order": "none"}, "notes_on_the_results": {"notes": ["The conductivity isn't settled, since the calculation gives its phonons a mean width of 40.0% of their frequencies, counting none as over 100%, which is too wide for the method, whose limit is 8%. That width may be the method's error, since the crystal has stiff bonds, with phonons up to 3172 cm⁻¹, and where such bonds swing, as in a molecular ion, this method can overstate four-phonon scattering. Without four-phonon scattering, whose calculated rates are unsure once they are so high, the mean width would be 5.1%. The fitted force constants give no imaginary phonon.", "Much of the heat would pass by tunnelling between modes, which this method overestimates in a crystal of weakly bound layers, chains or molecules. The solution itself came to 2.02 W/(m K), as a mean over directions. That and the figures below may be far off, and count as no values. In our tests, crystals that were too anharmonic mostly came out at 0.4 to 0.9 times their measured conductivities, but CuI at 4 times. The force constants were fitted to the forces in 142 randomly displaced supercells, with Born charges found by perturbation theory with r²SCAN.", "By direction, the solution came to 0.75 W/(m K) along a, 3.30 along b and 1.61 along c, and its principal values are 0.12, 2.63 and 3.30. The lowest lies 30° from a. The lowest isn't settled, since much of it is tunnelling between modes, which this method overestimates across weakly bound layers or chains. The middle principal value, 2.63, may be too high, since 93% of it is tunnelling between modes, which this method overestimates across weakly bound chains or molecules.", "The heat capacity is 2.99 MJ/(m³ K). In displacements as large as classical thermal motion's, the cubic forces are 20% of the harmonic ones. The strongest bonds set that figure, which says little of a loosely held atom. Over all the modes, most of which carry little heat, the phonons' widths are on average 40.0% of their frequencies, and would be 5.1% without four-phonon scattering. Four-phonon collisions make 57% of the scattering of those that carry the heat.", "Half of the heat is carried by phonons below 47 cm⁻¹, and nine tenths below 437, in a spectrum that reaches 3172 and whose widest gap runs from 1740 to 2531. Half is carried by free paths of over 0.95 nm, in modes that hold 0.70% of the heat capacity. Half is carried by phonons that are faster than 2.7 km/s, and half by those that live longer than 0.38 ps. These medians follow whichever modes still carry the heat, so more scattering can raise them.", "By frequency, in steps of 100 cm⁻¹ from zero, the shares of the heat are 71, 11, 0, 4, 7, 0 and 3%, with 4% above 700. By branch, counted from the lowest at each wavevector, the first 6 carry 19, 21, 23, 2, 4 and 1%, and the other 66 together 30%.", "These are the 8 modes with the largest shares of the heat on this mesh of 275 wavevectors, each with its number of equivalent wavevectors, its frequency, speed and lifetime, and their joint share: branch 3 at q = (0, 0, 1/5), ×2, 34 cm⁻¹, 4.5 km/s, 2.7 ps, 9.6%; branch 2 at q = (0, 0, 1/5), ×2, 24 cm⁻¹, 3.4 km/s, 2.8 ps, 5.4%; branch 3 at q = (1/11, 0, 0), ×2, 33 cm⁻¹, 4.2 km/s, 1.3 ps, 4.4%; branch 1 at q = (1/11, 0, 0), ×2, 20 cm⁻¹, 3.3 km/s, 1.2 ps, 2.4%; branch 2 at q = (1/11, 1/5, 0), ×4, 37 cm⁻¹, 2.9 km/s, 0.87 ps, 2.4%; branch 1 at q = (0, 1/5, 1/5), ×4, 22 cm⁻¹, 2.8 km/s, 0.77 ps, 1.9%; branch 2 at q = (1/11, 0, −1/5), ×2, 19 cm⁻¹, 1.7 km/s, 3.2 ps, 1.6%; branch 3 at q = (3/11, 1/5, −2/5), ×4, 67 cm⁻¹, 4.2 km/s, 0.38 ps, 1.6%. The modes nearest Γ also stand for the longer waves that the mesh misses, so their shares, and those of the lowest frequencies, depend on the mesh. The four-phonon rates are sampled at random, so the lifetime and share of a mode that is scattered mostly that way can be far off.", "It would be 23% higher without four-phonon scattering, the same with one isotope of each element, and the same by relaxation times, which treat every collision as resisting the flow. Tunnelling between modes gives 93% of it, or 1.9 W/(m K), which is left out of the shares of the heat above. In grains of 100 nm, whose walls scatter every phonon, it is 2.02 W/(m K), or 100% as much. That includes 1.9 W/(m K) of tunnelling, which was calculated again with the walls' scattering added to the modes' widths. Of the heat in those grains, tunnelling aside, half is carried below 51 cm⁻¹ and nine tenths below 438, and the lowest three branches carry 62%. Tunnelling isn't calculated again for the mean values without four-phonon scattering and with one isotope of each element, but is held at 1.9 W/(m K).", "By the fitted force constants, the lowest optical mode at Γ is 73 cm⁻¹, with 71% of its kinetic energy on O (27% on O3 and 25% on O2) and 25% on C (11% on C3); and the lowest mode of the waves that double the cell, at q = (0, 1/2, 0), is 26 cm⁻¹, with 68% of its kinetic energy on O (28% on O3 and 23% on O1) and 29% on C (16% on C1). Under 40 cm⁻¹ the fit can be off by tens of cm⁻¹, and can hide a weak instability. A mode can be low because its atoms are heavy, so these shares needn't show which atom is held most loosely.", "At 600 K its phonons are strongly damped. Heat then also shifts their frequencies, which is left out, and can change the value by a third or more. The widths and the four-phonon share may be too high, and the conductivity too low, since the crystal has stiff bonds, with phonons up to 3172 cm⁻¹, and where such bonds swing, as in a molecular ion, this method can overstate four-phonon scattering. Hydrogen's zero-point motion is large, and its effect on the force constants is left out. In our test, r²SCAN gave LiH 1.5 times its measured conductivity, and NaH 3 times a pressed pellet's.", "In its harmonic spectrum, by frozen waves, a mode at Γ or on the zone's boundary is too soft, beside the calculation's noise, to be sure of its frequency or that it's real.", "The remaining notes are on the crystal's structure and ground state.", "Its volume ends 7% smaller than in the measured structure from which it began. The calculation leaves out thermal and zero-point expansion."]}, "run_times": {"this_property": ["Drawing of randomly displaced supercells: 5 s on 4 vCPUs (AMD EPYC).", "r²SCAN+rVV10 single point, 146 runs: from 4 s (96 atoms, 4 k-points) to 23 s (120 atoms, 8 k-points) on 16 vCPUs, summing to 26 min.", "r²SCAN DFPT permittivity and Born charges with their ground state (24 atoms, 40 k-points, further k-points of its own for the field's response): 11 s on 16 vCPUs (Intel Xeon).", "phono3py and FourPhonon, phonon Boltzmann transport with three-phonon scattering and randomly sampled four-phonon processes, after a fit of force constants to given forces (24 atoms, 275 three-phonon q-points): 21 min on 16 vCPUs (AMD EPYC).", "Together these used 12 vCPU-hours."]}}